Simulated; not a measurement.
{"formula": "MnFe2F6", "space_group": "P4_2/mnm", "property": "dielectric response", "method": {"name": "r²SCAN+U (U = 1.7 eV on Mn and 2.5 eV on Fe) finite displacements for the vibrations and the Born charges, by forces and Berry phases, and HSE06 perturbation theory for the electronic permittivity, at 0 K, in its magnetic order", "program": "dft", "known_error": "In our tests of this method on magnetic insulators in which HSE06 gave a value, most of them with a U, the electronic permittivity was typically 5% from the measured one (12 crystals, whose mean errors reached 10%), and the static one typically 7% (15, many measured at room temperature, whose mean errors reached 21%)."}, "notes": ["Perturbation theory here doesn't take r²SCAN with spin, so the electronic permittivity is HSE06's, on the same structure.", "The indices and the reflectance, at normal incidence, hold well below the gap and above the vibrations, and the polarisability is by Clausius and Mossotti's relation. A single permittivity is a mean over directions, and the single index and the reflectance follow from the mean electronic permittivity. The principal indices are listed lowest first, and the birefringence is their spread.", "Tensors have x along a and y in the plane of a and b, and a Born tensor is that of the atom at its site's listed position, with a row for each direction of the field. An element's sites are numbered in the structure's order.", "The listed frequencies are harmonic, at Γ and transverse, with each degenerate set given once. Stability away from Γ wasn't calculated.", "The remaining notes are on the crystal's structure and ground state.", "In our tests on five chlorides and bromides, the gap in r²SCAN with a U was up to 1.5 eV too narrow. We have tested no fluoride, whose gap may be several eV too narrow.", "r²SCAN+U can choose the wrong magnetic order, or give one to a crystal that really has none."], "values": {"static_permittivity": 7.11, "electronic_permittivity": 2.36, "ionic_permittivity": 4.75, "refractive_index": 1.54, "principal_refractive_indices": [1.53, 1.53, 1.545], "birefringence": 0.015, "reflectance_below_the_gap": 0.045, "electronic_polarisability_Å3_per_formula_unit": 8.41, "static_permittivity_tensor": [[7.57, 0, 0], [0, 7.57, 0], [0, 0, 6.18]], "electronic_permittivity_tensor": [[2.34, 0, 0], [0, 2.34, 0], [0, 0, 2.39]], "born_charges_e": [{"site": "Mn", "mean": 2.37, "tensor": [[2.3, 0.18, 0], [0.18, 2.3, 0], [0, 0, 2.51]]}, {"site": "Fe", "mean": 2.28, "tensor": [[2.25, 0.33, 0], [0.33, 2.25, 0], [0, 0, 2.34]]}, {"site": "F1", "mean": -1.14, "tensor": [[-1.11, -0.38, 0], [-0.38, -1.11, 0], [0, 0, -1.21]]}, {"site": "F2", "mean": -1.16, "tensor": [[-1.15, -0.45, 0.02], [-0.45, -1.15, 0.02], [0.02, 0.02, -1.19]]}], "infrared_active_frequencies_cm-1": [89, 132, 165, 204, 231, 264, 283, 295, 340, 386, 397, 466], "permittivity_that_each_adds": [0.11, 0.68, 1.69, 0.01, 0.06, 0.0, 0.0, 1.12, 0.09, 0.01, 0.99, 0.0], "other_optical_frequencies_cm-1": [59, 98, 116, 120, 130, 157, 187, 188, 196, 201, 208, 214, 250, 250, 297, 329, 340, 346, 357, 365, 388, 444, 449, 468, 494], "highest_polar_longitudinal_frequency_cm-1": 526}, "structure": {"cell": {"a": 4.768, "c": 9.95}, "sites": [["Mn", "2a", 0, 0, 0], ["Fe", "4e", 0, 0, 0.3334], ["F", "4f", 0.3071, 0.3071, 0], ["F", "8j", 0.2986, 0.2986, 0.3322]], "relaxed_in": "r²SCAN+U (U = 1.7 eV on Mn and 2.5 eV on Fe)", "starting_structure": "a calculated one from the Alexandria database"}, "ground_state": {"method": "r²SCAN+U", "program": "dft", "energy_above_hull_meV_per_atom": 2, "magnetic_order": "antiferromagnetic"}, "notes_on_the_results": {"notes": ["Of the 4.75 that the ions add to the mean permittivity, 1.69 comes from the vibration at 165 cm⁻¹ (kinetic energy 78% F and 16% Fe), 1.12 from that at 295 cm⁻¹ (64% F, 26% Fe and 10% Mn) and 0.99 from that at 397 cm⁻¹ (79% F and 13% Fe). The lowest vibration that adds 0.1 or more is at 89 cm⁻¹ (56% Mn, 23% Fe and 21% F), and adds 0.11. The polar vibrations' mean frequency, weighted by what each adds and taken over inverse squares, is 187 cm⁻¹.", "The lowest optical vibration's kinetic energy is 100% F, and the highest one's 100% F.", "The structure's symmetry forbids piezoelectricity.", "For comparison, the crystal was relaxed again and calculated wholly in PBEsol, with a U of 3.5 eV on Fe and 3.9 eV on Mn. Its volume there is 0.2% smaller. Its gap on the k-mesh is then 2.62 eV. That gives a mean electronic permittivity of 2.62 and a static one of 7.75, with the lowest vibration at 60 cm⁻¹. That relaxation, and any run in PBEsol with phonons or Berry phases, count in this record's times, but not in its values."]}, "run_times": {"this_property": ["r²SCAN+U finite-difference Γ-point phonons with their ground state (18 atoms, 64 k-points, spin-polarised): 5.1 min on 16 vCPUs (AMD EPYC).", "r²SCAN+U single point with Berry-phase polarisation, 6 runs (18 atoms, 108 k-points, spin-polarised): 25 to 53 s each on 4 vCPUs (Intel Xeon), summing to 4.3 min.", "r²SCAN+U single point with Berry-phase polarisation, 7 runs (18 atoms, 108 k-points, spin-polarised): 16 to 86 s each on 16 vCPUs, summing to 4.3 min.", "HSE06 single point (18 atoms, 18 k-points, spin-polarised): 1.7 min on 16 vCPUs (AMD EPYC).", "HSE06 DFPT permittivity and Born charges with their ground state (18 atoms, 18 k-points, further k-points of its own for the field's response, spin-polarised): 6.7 min on 16 vCPUs (AMD EPYC).", "PBEsol+U single point, 5 runs (18 atoms, spin-polarised): from 11 s (32 k-points, light settings) to 29 s (192 k-points) on 4 vCPUs (AMD EPYC), summing to 79 s.", "PBEsol+U search for the lowest filling of the orbitals, 2 runs (18 atoms, 18 k-points, spin-polarised, light settings): 11 to 33 s each on 4 vCPUs (AMD EPYC).", "PBEsol+U relaxation (18 atoms, 75 k-points, spin-polarised, 5 steps): 11 s on 16 vCPUs (AMD EPYC).", "PBEsol+U single point with band energies, 2 runs (18 atoms, 192 k-points, spin-polarised): 13 s (bands at 22 k-points) and 14 s (bands at 67 k-points) on 16 vCPUs (AMD EPYC).", "PBEsol+U DFPT Γ-point phonons, permittivity and Born charges with their ground state (18 atoms, 64 k-points, 64-point k-mesh for the field's response in a reduced basis, spin-polarised): 10 min on 16 vCPUs (AMD EPYC).", "Together these used 8.0 vCPU-hours."]}}